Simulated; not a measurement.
{"formula": "LiBa4CuO4(CO3)2", "space_group": "I-42m", "property": "Seebeck coefficient against doping and temperature", "of": {"carriers": "holes"}, "method": {"name": "Boltzmann equation at a constant relaxation time, on HSE06's bands with spin–orbit coupling, as our own script fitted them to its levels and r²SCAN's", "program": "The DFT code and BoltzTraP2 26.3.1", "known_error": "In our only tests with gaps over 1 eV in r²SCAN, on three oxides and TiCoSb, whose gaps reach 2.2 eV, it fell short of all 14 measured coefficients, typically by a third."}, "notes": ["BoltzTraP2 interpolated the bands from 89 k-points that symmetry leaves distinct, and misses further points near the edges by about 3 meV.", "Each mass is that of one parabolic band with as many holes and the same conductivity or Seebeck coefficient.", "While one sign of carrier conducts, the coefficient depends on how the relaxation time changes with energy, and not on its length. The second set of values has scattering in proportion to the density of states, which in doped crystals missed measurements by more, nearly always falling short, and sometimes had the wrong sign.", "The highest power factor is sought among the dopings of 10¹⁷ to 10²¹ per cm³ that give the coefficient the carriers' own sign, and leave the Fermi level within 0.5 eV of the gap.", "Doping only moves the Fermi level in the static crystal's bands, which is crude at 10²¹ per cm³. Phonon drag and polarons are left out, and whether the crystal can be so doped or so heated isn't calculated.", "The remaining notes are on the crystal's structure and ground state.", "In our tests on oxides and fluorides of Cu or Ag that is beyond divalent, the gap in r²SCAN was typically 45 to 65% narrower than HSE06's, which may itself be too wide."], "caution": "Some of these results are doubtful; see the notes after them.", "structure": {"cell": {"a": 5.761, "c": 15.256}, "sites": [["Li", "2a", 0, 0, 0], ["Ba", "8h", 0, 0.5, 0.1178], ["Cu", "2b", 0, 0, 0.5], ["C", "4e", 0, 0, 0.2262], ["O", "4e", 0, 0, 0.1409], ["O", "8i", 0.1381, 0.1381, 0.2666], ["O", "8i", 0.2269, 0.2269, 0.5015]], "relaxed_in": "r²SCAN", "starting_structure": "a calculated one from the Materials Project"}, "values": {"net_doping_per_cm3": [1e+18, 1e+19, 1e+20, 1e+21], "seebeck_coefficient_microvolt_per_K": {"300 K": [629, 430, 233, 44], "600 K": [685, 486, 288, 99], "900 K": [728, 530, 332, 146]}, "seebeck_coefficient_with_scattering_by_density_of_states_microvolt_per_K": {"300 K": [624, 425, 229, 27], "600 K": [670, 472, 272, 67], "900 K": [697, 498, 299, 98]}, "seebeck_coefficient_by_axis_microvolt_per_K": {"a": {"300 K": [629, 430, 233, 44], "600 K": [685, 486, 288, 99], "900 K": [728, 529, 332, 146]}, "c": {"300 K": [575, 378, 186, 112], "600 K": [729, 532, 343, 202], "900 K": [823, 625, 429, 244]}}, "conductivity_over_relaxation_time_1e18_per_ohm_m_s": {"300 K": [0.013, 0.13, 1.3, 12], "600 K": [0.013, 0.13, 1.2, 11], "900 K": [0.011, 0.11, 1.1, 9.9]}, "conductivity_over_relaxation_time_by_axis_1e18_per_ohm_m_s": {"a": {"300 K": [0.02, 0.2, 2.0, 18], "600 K": [0.019, 0.19, 1.9, 17], "900 K": [0.017, 0.17, 1.7, 15]}, "c": {"300 K": [0.00011, 0.0011, 0.0093, 0.086], "600 K": [9.3e-05, 0.00092, 0.0091, 0.12], "900 K": [0.00012, 0.0012, 0.012, 0.15]}}, "fermi_level_below_the_valence_band_top_eV": {"300 K": [-0.14, -0.07, -0.01, 0.13], "600 K": [-0.31, -0.19, -0.06, 0.12], "900 K": [-0.5, -0.32, -0.14, 0.08]}, "conductivity_mass_in_electron_masses": {"300 K": [2.1, 2.1, 2.1, 2.3], "600 K": [2.2, 2.2, 2.3, 2.5], "900 K": [2.5, 2.5, 2.5, 2.8]}, "seebeck_mass_in_electron_masses": {"300 K": [2.9, 2.8, 2.7, 1.5], "600 K": [2.2, 2.2, 2.1, 1.8], "900 K": [2.1, 2.1, 2.0, 2.0]}, "highest_power_factor_over_relaxation_time_1e10_W_per_m_K2_s": {"300 K": 8.0, "600 K": 14, "900 K": 21}, "doping_at_that_power_factor_per_cm3": {"300 K": 2e+20, "600 K": 4e+20, "900 K": 8e+20}, "seebeck_coefficient_at_that_power_factor_microvolt_per_K": {"300 K": 168, "600 K": 176, "900 K": 162}, "gap_of_these_bands_eV": 2.69}, "ground_state": {"method": "r²SCAN", "program": "dft", "energy_above_hull_meV_per_atom": 0, "magnetic_order": "none"}, "notes_on_the_results": {"notes": ["The bands are r²SCAN's, corrected by a fit to HSE06's own levels at 47 k-points. Near the edges the fit misses a point that is left out of it by about 12 meV, on average.", "The bands have a gap of 2.69 eV, against a gap of 1.43 eV in r²SCAN with spin–orbit coupling.", "Within 0.3 eV of their top, the valence bands have maxima at the zone-boundary point k = (0, 0, 1) (one valley). Here k is in the reciprocal axes of the conventional cell. Valleys with a barrier of under 15 meV between them count as one.", "The values without an axis are for grains of all orientations side by side. It can conduct under 5% as well along c as it does at best, so the coefficient there is of little use."]}, "run_times": {"this_property": ["r²SCAN+SOC single point with band energies, 4 runs (18 atoms, 32 k-points): from 12 s (bands at 5 k-points) to 49 s (bands at 97 k-points) on 16 vCPUs (AMD EPYC), summing to 99 s.", "Gaussian-process model of a hybrid's correction to the bands, 4 runs: 1 to 2 s each on 4 vCPUs (AMD EPYC), summing to 7 s.", "HSE06+SOC single point with band energies, 3 runs (18 atoms, 16 k-points, light settings): from 2.5 min (bands at 12 k-points) to 3.4 min (bands at 18 k-points) on 16 vCPUs (AMD EPYC), summing to 8.8 min.", "BoltzTraP2, band interpolation and Boltzmann transport (18 atoms, 16 bands, 89 irreducible k-points): 7 s on 4 vCPUs (AMD EPYC).", "BoltzTraP2, band interpolation and search for valleys (18 atoms, 16 bands, 89 irreducible k-points): 3 s on 4 vCPUs (AMD EPYC).", "Together these used 2.8 vCPU-hours."]}}